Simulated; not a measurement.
{"formula": "Sr5InAl2", "space_group": "I4/mcm", "property": "orbital make-up of the electronic states", "method": {"name": "r²SCAN, with Löwdin's projections of the states", "program": "our DFT code", "known_error": "In our tests on 61 crystals, our DFT code and VASP agreed within 0.05 eV on a centre and 1 point on a share nine times in ten, but another choice of orbitals often changes a share by 10 to 60% of itself, and typically moves a centre by 0.1 eV, or by 0.3 for an early metal's d and 0.7 for a metal's p."}, "notes": ["Our DFT code projects the states on free atoms' orbitals, made orthogonal by Löwdin's method, and our own script averages over energy, so counts and shares are approximate."], "caution": "The crystal's structure or ground state is in some doubt; see the notes after the results.", "values": {"filled_shells": null, "shares_at_the_fermi_level_percent": null}, "structure": {"cell": {"a": 8.619, "c": 16.52}, "sites": [["Sr", "4c", 0, 0, 0], ["Sr", "16l", 0.1781, 0.6781, 0.1433], ["In", "4a", 0, 0, 0.25], ["Al", "8h", 0.3957, 0.8957, 0]], "relaxed_in": "r²SCAN", "starting_structure": "a calculated one from the Alexandria database"}, "ground_state": {"method": "r²SCAN", "program": "our DFT code", "energy_above_hull_meV_per_atom": 23, "magnetic_order": "ferromagnetic", "kind_of_order_is_decided_in_this_method": false}, "notes_on_the_results": {"notes": ["A run for this analysis departs from the ground state's: a moment differs by 0.42 μB. So one of the two isn't converged, or they are in different states. For that reason its figures, which follow, don't count as the crystal's values. Filled states per atom, of the shells that this analysis covers, with their centre, and in brackets their mean energies around the 10% and the 90% mark: In 5s, 1.7 electrons at −5.02 eV (−5.17 to −3.47); In 5p, 3.6 electrons at −0.78 eV (−1.93 to −0.25); Al 3p, 3.1 electrons at −1.17 eV (−3.16 to −0.24). Energies are from the Fermi level, and states are counted down to −17 eV. A shell may have gaps between its marks, and a little weight in a distant band can pull either one far out.", "A run for this analysis departs from the ground state's: a moment differs by 0.42 μB. So one of the two isn't converged, or they are in different states. For that reason its figures, which follow, don't count as the crystal's values. States at the Fermi level, per eV and per atom of each element: Sr 4d 0.440, In 5s 0.006, In 5p 0.598 and Al 3p 0.726. So the states there are 46% Sr 4d, 13% In 5p, 30% Al 3p and 11% in other orbitals. The d shell of Sr is wide enough to take in part of its neighbours' states, so its share can be too high. All the states, of both spins, per eV and atom: 0.595 at the Fermi level. Below it they average 0.801 over 0.3 eV and 0.763 over 1.5 eV, and above it 0.862 and 0.718. Within 1.5 eV of the Fermi level, and averaged over about 0.1 eV, that density is highest (1.54) at −0.35 eV, and stays above half of that from −0.72 to −0.18 eV. It is lowest (0.27) at +0.90 eV.", "The remaining notes are on the crystal's structure and ground state.", "DFT often gives a metal weak moments that the real one lacks, so this one's may not be real."]}, "run_times": {"this_property": ["Our DFT code, r²SCAN single point with density of states, 8 runs (16 atoms, 9×9×9 k-mesh for the density of states, spin-polarised): from 3.4 min (5×5×5 k-mesh) to 5.9 min (7×7×7 k-mesh) on 16 vCPUs (AMD EPYC), summing to 38 min.", "Of these, the runs added for the analysis of the shells (methods run: r²SCAN) used 5.0 vCPU-hours.", "Of these, the runs added for the analysis of the Fermi level (methods run: r²SCAN) used 5.1 vCPU-hours.", "A calculation may also rest on runs that weren't added for it."]}}